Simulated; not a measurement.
{"formula": "ZrCu9In2", "space_group": "R-3m", "property": "relaxed structure and formation energy", "method": {"name": "r²SCAN", "program": "dft", "known_error": "On alloys and other crystals with few anions or none in our tests, it missed measured formation enthalpies by 0.05 eV per atom and volumes by 1.5% on average. Its competing phases and elements may have used any of our builds. Put on one zero, their energies agreed within 0.13 meV per atom in nine of ten, but about one magnetic run in fifty ended in another state."}, "notes": ["A learned potential took the relaxation's first steps, and DFT finished it. No distortion of lower symmetry was looked for, except any that an order of spins or orbitals brings, so the crystal may be unstable against one.", "The hull is built from a list of measured and predicted phases of these elements, in the same method. Most of those were relaxed by a learned potential and then loosely by DFT, which in a few left the potential's cell as it was.", "In our tests the cohesive energies of 22 transition metals missed by 0.4 eV per atom on average, and a compound carries its elements' errors in proportion.", "The states at the Fermi level are averaged over about 0.1 eV.", "A label such as Cu1 counts that element's sites, in the structure's order.", "The formation energy is relative to ω-Zr (lower in r²SCAN than its usual form), fcc Cu and tetragonal In.", "Our list of phases has no other structure of this formula, so none was compared."], "structure": {"cell": {"a": 4.92, "c": 24.048}, "sites": [["Zr", "3a", 0, 0, 0], ["Cu", "3b", 0, 0, 0.5], ["Cu", "6c", 0, 0, 0.3338], ["Cu", "18h", 0.1651, 0.8349, 0.2502], ["In", "6c", 0, 0, 0.1386]], "relaxed_in": "r²SCAN", "before_relaxation": {"source": "a calculated one from the Alexandria database", "space_group": "R-3m", "cell": {"a": 4.985, "c": 24.341}, "sites": [["Zr", "3a", 0, 0, 0], ["Cu", "3b", 0, 0, 0.5], ["Cu", "6c", 0, 0, 0.3336], ["Cu", "18h", 0.1652, 0.8348, 0.2503], ["In", "6c", 0, 0, 0.1385]]}}, "values": {"formation_energy_eV_per_atom": -0.081, "energy_above_hull_meV_per_atom": 27, "cohesive_energy_eV_per_atom": 3.88, "band_gap_eV": 0.0, "states_at_fermi_level_per_eV_per_atom": 0.48, "unenhanced_sommerfeld_coefficient_mJ_per_K2_per_mol_of_atoms": 1.14, "density_g_per_cm3": 8.82, "volume_Å3_per_atom": 14.0, "magnetic_order": "none", "dimensions_of_bonding": 3, "is_polar": false, "nearest_neighbours_Å": {"Cu–Cu": 2.44, "Cu–In": 2.8, "Zr–Cu": 2.84}, "neighbours": {"Zr": "18 Cu (6 at 2.84 and 12 at 3.17 Å) and 2 In at 3.33 Å", "Cu1": "6 Cu at 2.47 Å and 6 In at 2.92 Å [icosahedron]", "Cu2": "9 Cu (6 at 2.45 and 3 at 2.84 Å) and 3 Zr at 2.84 Å", "Cu3": "7 Cu at 2.44 to 2.48 Å, 3 In (2 at 2.80 and 1 at 3.03 Å) and 2 Zr at 3.17 Å [icosahedron]", "In": "12 Cu (6 at 2.80, 3 at 2.92 and 3 at 3.03 Å), 3 In at 3.14 Å and 1 Zr at 3.33 Å"}, "lowest_mixture_of_other_formulas": [{"formula": "ZrCu8In3", "space_group": "R3m", "share_of_atoms": 0.5, "formation_energy_eV_per_atom": -0.121, "structure_is_from": "Alexandria"}, {"formula": "Cu", "share_of_atoms": 0.333}, {"formula": "Cu2ZrIn", "space_group": "Fm-3m", "share_of_atoms": 0.167, "formation_energy_eV_per_atom": -0.281, "structure_is_from": "the Materials Project"}], "energy_above_that_mixture_meV_per_atom": 27}, "notes_on_the_results": {"notes": ["The relaxed crystal is itself among the listed phases, one from Alexandria.", "No lower state came from starting with parallel or opposed spins."]}, "run_times": {"relaxation_and_ground_state": ["The learned potential PET-MAD, first guess at the structure, which DFT may not use (12 atoms): 9 s on 4 vCPUs (AMD EPYC).", "r²SCAN single point, 7 runs (12 atoms): from 8 s (196 k-points, light settings) to 35 s (196 k-points, spin-polarised, light settings) on 4 vCPUs, summing to 2.2 min.", "r²SCAN single point, 3 runs (24 atoms, spin-polarised, light settings): from 14 s (98 k-points) to 83 s (128 k-points) on 16 vCPUs, summing to 2.2 min.", "r²SCAN relaxation, 2 runs (12 atoms): 11 s (256 k-points, 6 steps) and 16 s (500 k-points, 7 steps) on 16 vCPUs (AMD EPYC).", "r²SCAN single point with band energies (12 atoms, 256 k-points, bands at 150 k-points): 10 s on 16 vCPUs (AMD EPYC).", "Together these used 55 vCPU-minutes."]}}